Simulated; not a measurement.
{"formula": "La2Si2O7", "space_group": "P-1", "property": "vacancy", "of": {"defect": "Si vacancy", "site": ["Si", "2i", 0.2268, 0.3956, 0.6068], "charge": 0}, "method": {"name": "r²SCAN supercell, relaxed in a fixed cell", "program": "dft", "known_error": "In 25 pure metals the vacancy's energy was 0.3 eV from the measured one on average and up to 1.1 eV off, and five vacancies other than O's in compounds with a gap were 0.2 to 1.1 eV too low; no alloy or metallic compound was checked, and of magnetic compounds only two oxides, whose O vacancies were 0.3 and 0.9 eV too high."}, "notes": ["It is in a supercell of 132 atoms that repeats every 9.8 Å.", "In the compound the chemical potential of Si is at most its element's, and wherever it is lower, the vacancy costs less by as much.", "Only the neutral defect was calculated, though in a crystal with a gap a charged one may cost less.", "An element's sites are numbered in the order in which the structure lists them.", "The remaining notes are on the crystal's structure and ground state.", "The gap in r²SCAN is typically 20 to 30% too narrow, by our tests."], "caution": "Some of these results are doubtful; see the notes after them.", "structure": {"cell": {"a": 6.82, "b": 6.875, "c": 12.517, "alpha": 82.84, "beta": 88.3, "gamma": 88.88}, "sites": [["La", "2i", 0.0809, 0.3337, 0.1558], ["La", "2i", 0.2377, 0.7152, 0.3517], ["La", "2i", 0.3226, 0.2631, 0.8615], ["La", "2i", 0.3692, 0.8671, 0.6394], ["Si", "2i", 0.1625, 0.8141, 0.0885], ["Si", "2i", 0.1634, 0.1942, 0.4118], ["Si", "2i", 0.2268, 0.3956, 0.6068], ["Si", "2i", 0.4302, 0.7844, 0.8962], ["O", "2i", 0.0037, 0.3266, 0.9517], ["O", "2i", 0.0182, 0.8663, 0.6546], ["O", "2i", 0.0608, 0.9817, 0.1499], ["O", "2i", 0.0766, 0.4155, 0.7086], ["O", "2i", 0.0926, 0.2832, 0.5242], ["O", "2i", 0.2937, 0.6384, 0.8385], ["O", "2i", 0.2974, 0.3521, 0.3363], ["O", "2i", 0.2995, 0.9035, 0.9827], ["O", "2i", 0.3035, 0.5971, 0.5423], ["O", "2i", 0.3085, 0.67, 0.1655], ["O", "2i", 0.3072, 0.0053, 0.447], ["O", "2i", 0.3804, 0.3151, 0.045], ["O", "2i", 0.4026, 0.2505, 0.6531], ["O", "2i", 0.4886, 0.9621, 0.8039]], "relaxed_in": "r²SCAN", "starting_structure": "a measured one from the Crystallography Open Database"}, "values": {"formation_energy_with_its_atom_put_in_its_element_eV": 11.59, "element_as": "Si (space group Fd-3m)", "change_of_net_moment_muB": 0.0}, "ground_state": {"method": "r²SCAN", "program": "dft", "energy_above_hull_meV_per_atom": 0, "magnetic_order": "none"}, "notes_on_the_results": {"notes": ["Of the sites that DFT relaxed, the cheapest is Si3. With no atom moved, it would take 17.78 eV in a run without spin, and perhaps far less with spin.", "Relaxing moves the nearest atoms: 4 O by between 0.82 Å inwards and 0.33 Å outwards. That counts only the distance from the site, and the whole move is up to 1.56 Å. The distances that shorten by 0.4 Å or more, to under 3.6 Å, are 1 La–O from 3.57 to 2.60 Å, 1 La–O from 3.18 to 2.73 Å, 1 La–Si from 3.70 to 3.24 Å, 1 La–O from 4.36 to 2.92 Å, 2 O–O from 2.72 to 1.45 Å, 1 La–O from 4.39 to 3.48 Å and 3 more, which may include new bonds. One further La atom moves by 0.6 Å.", "The crystal's gap in r²SCAN is 5.37 eV, and the vacancy leaves 2.0 electrons in it, about 1.0 eV above the valence band, and 2.0 empty states in it, about 4.6 eV above the valence band. Further empty levels lie down to about 0.2 eV under the conduction band.", "A learned potential (PET-OMat) gave DFT its first guesses. It also pushed the atoms around this vacancy to look for other minima, and found three low ones. One of those led DFT to the form that counts. Such a search can miss a still lower one. 12 further starting structures for DFT, on two of the sites, had a new bond or two between the vacancy's anions. Those gave no clearly lower form. Also relaxed: Si4 from a pushed guess, 0.23 eV higher (its largest move is O's 1.39 Å, its shortest new contact is O–O at 1.43 Å and its highest filled level lies about 1.3 eV above the valence band); Si4 from its first guess, 0.26 eV higher (its largest move is O's 1.26 Å, its shortest new contact is O–O at 1.40 Å and its highest filled level lies about 1.0 eV above the valence band); Si3 from its first guess, 0.54 eV higher (its largest move is O's 1.15 Å, its shortest new contact is O–O at 1.41 Å and its highest filled level lies about 1.0 eV above the valence band); Si3 from another pushed guess, 0.59 eV higher; Si3 from a starting structure with bonded anions, 0.90 eV higher; Si4 from a starting structure with bonded anions, 1.39 eV higher; Si4 from a starting structure with bonded anions, 1.49 eV higher; Si3 from a starting structure with bonded anions, 1.58 eV higher; Si4 from a starting structure with bonded anions, 1.80 eV higher; Si3 from a starting structure with bonded anions, 2.11 eV higher; Si3 from a starting structure with bonded anions, 2.55 eV higher. Further sites were relaxed only with that potential, which puts Si2 and Si1 higher, though it can misrank them."]}, "run_times": {"this_property": ["The learned potential PET-OMat, relaxations of a supercell with a vacancy (131 atoms, 4 defect positions): 5.5 min on 16 vCPUs (Intel Xeon).", "r²SCAN relaxation in a fixed cell, 23 runs (4 k-points): from 57 s (132 atoms, 7 steps) to 3.9 min (131 atoms, 26 steps) on 16 vCPUs (AMD EPYC), summing to 49 min.", "r²SCAN single point, 49 runs: from 9 s (44 atoms, 12 k-points) to 1.8 min (131 atoms, 12 k-points) on 16 vCPUs (AMD EPYC), summing to 47 min.", "Together these used 27 vCPU-hours.", "Its runs, timed or not, include those on the perfect crystal, but not any shared ones behind its element's energy."]}}